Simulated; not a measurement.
{"formula": "C10H8N2O4S", "space_group": "P-1", "property": "Bader charges", "method": {"name": "r²SCAN+rVV10, with Bader's analysis of the density", "program": "our DFT code", "known_error": "In our tests on over 100 crystals, our DFT code's and VASP's mean charges of an element differed by 0.01 e in the median, and by about 0.3 e at most, in perchlorates, where our DFT code's match a calculation with all the electrons."}, "notes": ["Sites are numbered by element in the order of the structure's list, and are given only where an element's atoms differ by 0.05 e or more.", "A Bader charge is not an oxidation state: in a salt it's usually smaller, and in an alloy it also counts how the atoms share the space.", "Our own script averages the atoms' charges, and gives any maximum of the density on a bond between two like atoms of a non-metal or metalloid to those atoms.", "The remaining notes are on the crystal's structure and ground state.", "In a crystal of molecules, the gap in r²SCAN+rVV10 was typically 35 to 45% narrower than by G₀W₀ in our tests."], "structure": {"cell": {"a": 6.981, "b": 8.152, "c": 9.946, "alpha": 111.55, "beta": 89.87, "gamma": 109.46}, "sites": [["C", "2i", 0.0195, 0.2485, 0.0685], ["C", "2i", 0.0521, 0.2875, 0.8034], ["C", "2i", 0.1073, 0.8666, 0.1883], ["C", "2i", 0.1228, 0.8835, 0.0562], ["C", "2i", 0.1743, 0.4008, 0.062], ["C", "2i", 0.1949, 0.4251, 0.9284], ["C", "2i", 0.2192, 0.4531, 0.6603], ["C", "2i", 0.2279, 0.4525, 0.5171], ["C", "2i", 0.3468, 0.5792, 0.9135], ["C", "2i", 0.3599, 0.5943, 0.7797], ["H", "2i", -0.0025, 0.7711, 0.8296], ["H", "2i", 0.0294, 0.7949, 0.419], ["H", "2i", 0.2146, 0.9679, 0.2848], ["H", "2i", 0.2458, 0.9988, 0.045], ["H", "2i", 0.2805, 0.505, 0.1582], ["H", "2i", 0.4533, 0.6883, 1.0085], ["H", "2i", 0.4738, 0.7106, 0.7634], ["H", "2i", 0.4855, 0.8148, 0.4312], ["O", "2i", 0.1533, 0.9444, 0.5803], ["O", "2i", 0.3339, 0.0345, 0.8209], ["O", "2i", 0.4597, 0.8721, 0.6016], ["O", "2i", 0.4857, 0.201, 0.6711], ["N", "2i", 0.0713, 0.3083, 0.6744], ["N", "2i", 0.2374, 0.4513, 0.4009], ["S", "2i", 0.349, 0.0007, 0.6691]], "relaxed_in": "r²SCAN+rVV10", "starting_structure": "a measured one from the Crystallography Open Database"}, "values": {"mean_charges_e": {"C": 0.21, "H": 0.25, "O": -1.39, "N": -1.27, "S": 4.03}, "charges_of_unlike_sites_e": {"C1": -0.02, "C2": 0.46, "C3": 0.02, "C4": -0.01, "C5": -0.03, "C6": 0.02, "C7": 0.64, "C8": 0.99, "C9": -0.01, "C10": 0.06, "H1": 0.11, "H2": 0.57, "H3": 0.13, "H4": 0.1, "H5": 0.12, "H6": 0.15, "H7": 0.15, "H8": 0.66, "O1": -1.42, "O2": -1.42, "O3": -1.42, "O4": -1.33, "N1": -1.34, "N2": -1.21}, "mean_basin_volumes_Å3": {"C": 9.9, "H": 4.8, "O": 17.1, "N": 17.5, "S": 3.7}}, "ground_state": {"method": "r²SCAN+rVV10", "program": "our DFT code", "energy_above_hull_meV_per_atom": 248, "magnetic_order": "none"}, "run_times": {"this_property": ["Our DFT code, r²SCAN+rVV10 single point with Bader charges (50 atoms, 90 k-points): 32 s on 16 vCPUs (AMD EPYC)."]}}